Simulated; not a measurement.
{"material": "amorphous Hf₀.₉La₀.₁O₁.₉₅ on Si", "family": "amorphous insulators on silicon, germanium and other cubic channels", "design": {"channel": "Si", "host": "Hf", "guest": "La", "share": 0.1, "nitrogen": 0}, "what": "one periodic stack of amorphous Hf₀.₉La₀.₁O₁.₉₅ and Si(001), with two interfaces", "formula": "Hf33La4O88Si88", "method": "A stack is periodic, with two abrupt interfaces on Si(001), and has no native oxide, interlayer, hydrogen or fixed charge. The insulator has just enough extra anions to take the electrons of the faces' cut bonds. The insulator was melted and quenched between the faces by the learned potential PET-MAD, with every mass set to 25 u, under restraints that keep the channel whole, its back bonds free of anions, the anions apart and the film unpolarised. Then r²SCAN relaxed it for up to about eight steps at one k-point, with the channel's inner planes held, and lined up the two sides by the potentials at their atoms. The insulator's edges are medians over 6 cells of the glass alone, which PET-MAD quenched and r²SCAN relaxed. They are from PBE0 with 1/ε∞ of exact exchange, in one snapshot of PET-MAD's zero-point and 300 K vibrations. The channel's edges are HSE06's at r²SCAN's lattice, with the valence edge raised as spin–orbit coupling raises r²SCAN's. The code is our DFT code, but for the channel's lattice and spin–orbit shift and the glass's ε∞, which are VASP's.", "check_against_measurements": {"summary": "This method failed its check, against internal photoemission from one group on 12 channels and photoemission from seven groups on silicon. Between channels, a change in the insulator's conduction edge over the channel's valence edge was 0.68 eV off (root mean square), where 0.5 was allowed and predicting no change gives 0.70. A change of insulator was 0.69 eV off for electrons, against 0.64, and 0.87 for holes, against 0.92. Without silica, both were about twice as far off as predicting no change. Against internal photoemission, the conduction edges of insulators other than silica lay 0.5 eV too low on silicon, on average, and 0.5 eV too high on germanium. Barriers for holes were 0.7 eV too high on average, and Al₂O₃'s and HfO₂'s on silicon 0.9 to 2.3 eV too high. Nine of the alloy channels weren't compared, SiGe among them. The channel's gap, which the barrier for electrons subtracts, is unchecked, as are the density, the permittivity and the bonds.", "properties": {}}, "caveats": ["The potential feels no long-range field, and it sets where the ions near the interface end up, and so the interface's dipole. Melting eight pairs again in r²SCAN moved their mean barriers by up to 0.7 eV, and the standard errors leave that out.", "A stack has a gap if r²SCAN gives it over 0.3 eV at its one k-point. The others are averaged in, and the mean is unsound if they are the majority.", "By our own rule, a cell is partly crystallised if its cations' strongest Bragg peak is over half a perfect crystal's. Glassy ones have 0.15 to 0.4 of it, and some lie between.", "The hybrid's gaps of these glasses can miss those of real films by about 2 eV either way. Silica's is 9.9 eV against a measured 8.9 (Afanas'ev and Stesmans, 2000)."], "against_photoemission": "This very pair wasn't compared. In the check's HfO₂ on Si, the insulator's conduction edge over the channel's valence edge is 0.65 eV below the median of 3 series of measurements (whose values span 0.1 eV), and the barrier for holes is 1.12 eV above the median of 6 series of measurements (whose values span 0.6 eV). In the check's Hf₀.₉Si₀.₁O₂ on Si, the insulator's conduction edge over the channel's valence edge is 0.25 eV below one group's measured value, and the barrier for holes is 0.63 eV above one group's measured value. This design may miss by another amount.", "this_stack": {"electron_barrier_ev": 1.569, "hole_barrier_ev": 3.391, "r2scan_gap_at_one_k_point_ev": 1.126}, "mean_of_all_stacks": {"electron_barrier_ev": 1.667, "hole_barrier_ev": 3.292, "percent_with_a_gap": 100.0}, "partly_crystallised": false, "strongest_bragg_peak_of_the_cations": 0.383, "mean_atom_of_the_channel_faces": {"bonds_to_insulator_anions": 2.062, "bonds_to_insulator_cations": 0.0, "bonds_along_the_face": 0.0, "share_with_under_four_bonds": 0.0}, "largest_force_left_ev_angstrom": 0.083, "quench_ps": 13.8, "structure_from_learned_potential": {"lattice_angstrom": [[10.88, 0.0, 0.0], [0.0, 10.88, 0.0], [0.0, 0.0, 29.607]], "sites_fractional": [["Si", 0.0252, 0.0263, 0.4584], ["Si", 0.2377, 0.2277, 0.4628], ["Si", 0.9923, 0.4958, 0.4551], ["Si", 0.2798, 0.7693, 0.4612], ["Si", 0.5005, 0.985, 0.4651], ["Si", 0.7294, 0.225, 0.4622], ["Si", 0.5327, 0.524, 0.4662], ["Si", 0.7357, 0.734, 0.4603], ["Si", 0.1289, 0.3704, 0.4147], ["Si", 0.3818, 0.1205, 0.4178], ["Si", 0.1288, 0.873, 0.4163], ["Si", 0.3811, 0.6195, 0.4173], ["Si", 0.63, 0.3776, 0.418], ["Si", 0.8761, 0.1272, 0.4144], ["Si", 0.628, 0.8755, 0.4147], ["Si", 0.8723, 0.6267, 0.4117], ["Si", 0.0005, 0.2516, 0.3678], ["Si", 0.2531, 0.0008, 0.3693], ["Si", 0.0016, 0.7524, 0.3685], ["Si", 0.2523, 0.4994, 0.3695], ["Si", 0.5012, 0.2518, 0.3707], ["Si", 0.7517, 0.0003, 0.3684], ["Si", 0.5007, 0.7494, 0.369], ["Si", 0.7492, 0.4983, 0.3677], ["Si", 0.125, 0.125, 0.3215], ["Si", 0.375, 0.375, 0.3215], ["Si", 0.125, 0.625, 0.3215], ["Si", 0.375, 0.875, 0.3215], ["Si", 0.625, 0.125, 0.3215], ["Si", 0.875, 0.375, 0.3215], ["Si", 0.625, 0.625, 0.3215], ["Si", 0.875, 0.875, 0.3215], ["Si", 0.0, 0.0, 0.2756], ["Si", 0.25, 0.25, 0.2756], ["Si", 0.0, 0.5, 0.2756], ["Si", 0.25, 0.75, 0.2756], ["Si", 0.5, 0.0, 0.2756], ["Si", 0.75, 0.25, 0.2756], ["Si", 0.5, 0.5, 0.2756], ["Si", 0.75, 0.75, 0.2756], ["Si", 0.125, 0.375, 0.2297], ["Si", 0.375, 0.125, 0.2297], ["Si", 0.125, 0.875, 0.2297], ["Si", 0.375, 0.625, 0.2297], ["Si", 0.625, 0.375, 0.2297], ["Si", 0.875, 0.125, 0.2297], ["Si", 0.625, 0.875, 0.2297], ["Si", 0.875, 0.625, 0.2297], ["Si", 0.0, 0.25, 0.1837], ["Si", 0.25, 0.0, 0.1837], ["Si", 0.0, 0.75, 0.1837], ["Si", 0.25, 0.5, 0.1837], ["Si", 0.5, 0.25, 0.1837], ["Si", 0.75, 0.0, 0.1837], ["Si", 0.5, 0.75, 0.1837], ["Si", 0.75, 0.5, 0.1837], ["Si", 0.125, 0.125, 0.1378], ["Si", 0.375, 0.375, 0.1378], ["Si", 0.125, 0.625, 0.1378], ["Si", 0.375, 0.875, 0.1378], ["Si", 0.625, 0.125, 0.1378], ["Si", 0.875, 0.375, 0.1378], ["Si", 0.625, 0.625, 0.1378], ["Si", 0.875, 0.875, 0.1378], ["Si", 0.998, 0.0021, 0.0931], ["Si", 0.252, 0.2477, 0.0926], ["Si", 0.9992, 0.5007, 0.0897], ["Si", 0.2501, 0.7498, 0.0929], ["Si", 0.5028, 0.9993, 0.0903], ["Si", 0.749, 0.2488, 0.0887], ["Si", 0.5064, 0.4917, 0.0937], ["Si", 0.7567, 0.7451, 0.0901], ["Si", 0.1318, 0.3766, 0.0468], ["Si", 0.3675, 0.1167, 0.045], ["Si", 0.1232, 0.8763, 0.0492], ["Si", 0.3823, 0.621, 0.0523], ["Si", 0.6166, 0.3686, 0.0415], ["Si", 0.8798, 0.1235, 0.0435], ["Si", 0.6358, 0.8769, 0.0453], ["Si", 0.8786, 0.62, 0.0389], ["Si", 0.0327, 0.2297, 0.0019], ["Si", 0.2249, 0.0073, 0.9981], ["Si", 0.9983, 0.7722, 0.9981], ["Si", 0.2776, 0.4901, 0.004], ["Si", 0.4583, 0.261, 0.9976], ["Si", 0.783, 0.975, 0.9964], ["Si", 0.5184, 0.73, 0.0075], ["Si", 0.7174, 0.5176, 0.9958], ["O", 0.2238, 0.728, 0.6046], ["O", 0.5085, 0.8148, 0.6326], ["O", 0.7586, 0.0273, 0.5767], ["O", 0.0309, 0.2495, 0.8178], ["O", 0.9373, 0.6985, 0.8646], ["Hf", 0.5089, 0.218, 0.6472], ["O", 0.6282, 0.2666, 0.593], ["O", 0.6171, 0.125, 0.4755], ["O", 0.9972, 0.9644, 0.6099], ["O", 0.0962, 0.4668, 0.895], ["O", 0.8869, 0.2789, 0.6159], ["Hf", 0.033, 0.2841, 0.8915], ["O", 0.2876, 0.2667, 0.5126], ["O", 0.1919, 0.161, 0.7587], ["Hf", 0.49, 0.4213, 0.7275], ["O", 0.7429, 0.8014, 0.5934], ["La", 0.4334, 0.7944, 0.559], ["Hf", 0.7533, 0.9119, 0.7999], ["Hf", 0.6273, 0.1201, 0.5482], ["O", 0.7072, 0.4447, 0.8112], ["Hf", 0.546, 0.4365, 0.5802], ["O", 0.5656, 0.4229, 0.6531], ["O", 0.3245, 0.8518, 0.7832], ["O", 0.179, 0.736, 0.8697], ["O", 0.5663, 0.0233, 0.8728], ["O", 0.4105, 0.5726, 0.6929], ["O", 0.8004, 0.7923, 0.5047], ["O", 0.1552, 0.2081, 0.631], ["Hf", 0.7735, 0.0898, 0.885], ["La", 0.78, 0.3831, 0.673], ["O", 0.8666, 0.3598, 0.8705], ["O", 0.3748, 0.2858, 0.6908], ["O", 0.1742, 0.6615, 0.7847], ["Hf", 0.2171, 0.3057, 0.5734], ["O", 0.06, 0.9487, 0.7967], ["O", 0.7629, 0.2434, 0.5175], ["Hf", 0.067, 0.591, 0.8461], ["O", 0.6595, 0.2382, 0.8792], ["O", 0.73, 0.4919, 0.5725], ["Hf", 0.5657, 0.6543, 0.6639], ["O", 0.7936, 0.0759, 0.6654], ["O", 0.4617, 0.5971, 0.6046], ["O", 0.1625, 0.4483, 0.6724], ["Hf", 0.1205, 0.6262, 0.5491], ["O", 0.399, 0.3104, 0.5987], ["O", 0.3915, 0.8447, 0.8694], ["O", 0.8889, 0.8703, 0.9804], ["O", 0.9328, 0.7212, 0.6519], ["O", 0.9129, 0.5145, 0.7112], ["O", 0.9833, 0.5038, 0.794], ["Hf", 0.3028, 0.4566, 0.898], ["Hf", 0.9682, 0.1298, 0.6395], ["Hf", 0.2806, 0.7558, 0.9281], ["Hf", 0.1455, 0.838, 0.7534], ["O", 0.4634, 0.5951, 0.788], ["Hf", 0.8884, 0.3624, 0.5504], ["O", 0.0858, 0.7532, 0.9539], ["O", 0.1298, 0.1206, 0.9866], ["O", 0.9932, 0.7545, 0.5692], ["Hf", 0.336, 0.6821, 0.8239], ["O", 0.4163, 0.3412, 0.7801], ["O", 0.2543, 0.7282, 0.515], ["Hf", 0.085, 0.8155, 0.6417], ["O", 0.0803, 0.5786, 0.4878], ["O", 0.8331, 0.0898, 0.82], ["Hf", 0.6776, 0.4289, 0.8836], ["O", 0.1299, 0.9217, 0.6934], ["O", 0.8361, 0.2468, 0.7504], ["O", 0.9525, 0.1097, 0.8997], ["Hf", 0.6533, 0.9422, 0.6379], ["Hf", 0.4799, 0.1912, 0.8846], ["Hf", 0.8728, 0.3631, 0.8017], ["O", 0.9947, 0.3014, 0.9568], ["O", 0.589, 0.8098, 0.8191], ["Hf", 0.6397, 0.624, 0.799], ["O", 0.1744, 0.3928, 0.7529], ["O", 0.1786, 0.68, 0.6877], ["O", 0.0176, 0.1732, 0.7025], ["O", 0.5655, 0.0582, 0.6849], ["O", 0.0505, 0.2871, 0.5484], ["Hf", 0.7041, 0.1096, 0.727], ["O", 0.7426, 0.5936, 0.6519], ["O", 0.3903, 0.8676, 0.4733], ["O", 0.6409, 0.5602, 0.7285], ["O", 0.6478, 0.6085, 0.8689], ["O", 0.7345, 0.4575, 0.9464], ["O", 0.3637, 0.3767, 0.9819], ["O", 0.2611, 0.4948, 0.8343], ["O", 0.5257, 0.0597, 0.6036], ["La", 0.5996, 0.8025, 0.9007], ["O", 0.7269, 0.0216, 0.9491], ["Hf", 0.2572, 0.2865, 0.8044], ["O", 0.2565, 0.5701, 0.9574], ["Hf", 0.8297, 0.6892, 0.7105], ["O", 0.496, 0.47, 0.5159], ["O", 0.3861, 0.6254, 0.8899], ["Hf", 0.9897, 0.108, 0.7704], ["O", 0.9953, 0.7312, 0.7386], ["O", 0.8952, 0.4205, 0.4858], ["O", 0.4813, 0.3842, 0.888], ["O", 0.4764, 0.1843, 0.9512], ["O", 0.7774, 0.7354, 0.7755], ["Hf", 0.8346, 0.641, 0.5956], ["Hf", 0.2775, 0.5733, 0.6439], ["O", 0.3779, 0.1276, 0.83], ["La", 0.006, 0.8777, 0.8874], ["O", 0.9707, 0.5229, 0.5753], ["Hf", 0.8795, 0.899, 0.5524], ["O", 0.9678, 0.99, 0.5069], ["O", 0.6151, 0.2764, 0.713], ["O", 0.6251, 0.6412, 0.4795], ["O", 0.527, 0.9719, 0.5218], ["O", 0.609, 0.0164, 0.7771], ["O", 0.7873, 0.9024, 0.8688], ["O", 0.2223, 0.492, 0.5811], ["O", 0.1346, 0.1212, 0.4712], ["O", 0.6843, 0.8017, 0.688], ["Hf", 0.0882, 0.5515, 0.731], ["O", 0.2538, 0.9342, 0.9515], ["Hf", 0.1894, 0.2687, 0.6987], ["Hf", 0.4523, 0.9589, 0.8175], ["O", 0.4474, 0.7809, 0.9628], ["O", 0.6235, 0.6359, 0.986], ["O", 0.8459, 0.9874, 0.746], ["O", 0.2365, 0.2778, 0.8782]]}, "structure_after_r2scan": {"lattice_angstrom": [[10.88, 0.0, 0.0], [0.0, 10.88, 0.0], [0.0, 0.0, 29.607]], "sites_fractional": [["Si", 0.019, 0.0256, 0.4542], ["Si", 0.23, 0.2242, 0.4624], ["Si", 0.9918, 0.4978, 0.453], ["Si", 0.277, 0.7743, 0.4588], ["Si", 0.4977, 0.9899, 0.4631], ["Si", 0.7243, 0.23, 0.4599], ["Si", 0.5263, 0.5215, 0.4633], ["Si", 0.7374, 0.7273, 0.4634], ["Si", 0.1278, 0.3697, 0.4148], ["Si", 0.3775, 0.1228, 0.4171], ["Si", 0.1264, 0.8745, 0.4141], ["Si", 0.3771, 0.6214, 0.4166], ["Si", 0.6258, 0.3788, 0.4155], ["Si", 0.8727, 0.1319, 0.4128], ["Si", 0.6319, 0.8748, 0.4176], ["Si", 0.8721, 0.6294, 0.4113], ["Si", 0.0007, 0.2527, 0.3669], ["Si", 0.2524, 0.0015, 0.3682], ["Si", 0.0009, 0.7523, 0.3672], ["Si", 0.2511, 0.4988, 0.369], ["Si", 0.499, 0.2507, 0.3694], ["Si", 0.7504, 0.9992, 0.3684], ["Si", 0.5027, 0.7503, 0.3696], ["Si", 0.7494, 0.4997, 0.3671], ["Si", 0.125, 0.125, 0.3215], ["Si", 0.375, 0.375, 0.3215], ["Si", 0.125, 0.625, 0.3215], ["Si", 0.375, 0.875, 0.3215], ["Si", 0.625, 0.125, 0.3215], ["Si", 0.875, 0.375, 0.3215], ["Si", 0.625, 0.625, 0.3215], ["Si", 0.875, 0.875, 0.3215], ["Si", 0.0, 0.0, 0.2756], ["Si", 0.25, 0.25, 0.2756], ["Si", 0.0, 0.5, 0.2756], ["Si", 0.25, 0.75, 0.2756], ["Si", 0.5, 0.0, 0.2756], ["Si", 0.75, 0.25, 0.2756], ["Si", 0.5, 0.5, 0.2756], ["Si", 0.75, 0.75, 0.2756], ["Si", 0.125, 0.375, 0.2297], ["Si", 0.375, 0.125, 0.2297], ["Si", 0.125, 0.875, 0.2297], ["Si", 0.375, 0.625, 0.2297], ["Si", 0.625, 0.375, 0.2297], ["Si", 0.875, 0.125, 0.2297], ["Si", 0.625, 0.875, 0.2297], ["Si", 0.875, 0.625, 0.2297], ["Si", 0.0, 0.25, 0.1837], ["Si", 0.25, 0.0, 0.1837], ["Si", 0.0, 0.75, 0.1837], ["Si", 0.25, 0.5, 0.1837], ["Si", 0.5, 0.25, 0.1837], ["Si", 0.75, 0.0, 0.1837], ["Si", 0.5, 0.75, 0.1837], ["Si", 0.75, 0.5, 0.1837], ["Si", 0.125, 0.125, 0.1378], ["Si", 0.375, 0.375, 0.1378], ["Si", 0.125, 0.625, 0.1378], ["Si", 0.375, 0.875, 0.1378], ["Si", 0.625, 0.125, 0.1378], ["Si", 0.875, 0.375, 0.1378], ["Si", 0.625, 0.625, 0.1378], ["Si", 0.875, 0.875, 0.1378], ["Si", 0.9958, 0.0044, 0.0925], ["Si", 0.2507, 0.2486, 0.0921], ["Si", 0.9969, 0.5022, 0.0895], ["Si", 0.2481, 0.7517, 0.0928], ["Si", 0.5013, 0.0011, 0.0898], ["Si", 0.7472, 0.2506, 0.0882], ["Si", 0.5044, 0.4933, 0.0932], ["Si", 0.7539, 0.7472, 0.0895], ["Si", 0.1286, 0.3776, 0.0464], ["Si", 0.3655, 0.1177, 0.0437], ["Si", 0.121, 0.8782, 0.0486], ["Si", 0.379, 0.6232, 0.0517], ["Si", 0.6145, 0.3709, 0.0402], ["Si", 0.8768, 0.1262, 0.042], ["Si", 0.6323, 0.8786, 0.0437], ["Si", 0.8735, 0.621, 0.0379], ["Si", 0.0301, 0.2329, 0.0004], ["Si", 0.2191, 0.0102, 0.997], ["Si", 0.9927, 0.7742, 0.9989], ["Si", 0.2747, 0.4905, 0.0038], ["Si", 0.4554, 0.2642, 0.9968], ["Si", 0.7797, 0.9773, 0.9947], ["Si", 0.513, 0.732, 0.0061], ["Si", 0.7114, 0.5219, 0.9943], ["O", 0.2126, 0.7423, 0.6025], ["O", 0.4955, 0.8292, 0.6313], ["O", 0.749, 0.0459, 0.5715], ["O", 0.0179, 0.2636, 0.8148], ["O", 0.9283, 0.712, 0.8632], ["Hf", 0.4966, 0.2283, 0.6457], ["O", 0.6179, 0.2809, 0.5941], ["O", 0.6137, 0.1286, 0.4732], ["O", 0.9866, 0.9807, 0.6063], ["O", 0.0854, 0.4798, 0.8923], ["O", 0.8785, 0.2912, 0.6131], ["Hf", 0.0225, 0.2978, 0.8895], ["O", 0.2783, 0.2646, 0.5124], ["O", 0.1846, 0.176, 0.7562], ["Hf", 0.4802, 0.4366, 0.7243], ["O", 0.735, 0.8253, 0.5943], ["La", 0.4103, 0.8215, 0.5595], ["Hf", 0.7454, 0.9229, 0.7975], ["Hf", 0.6145, 0.1367, 0.5463], ["O", 0.6954, 0.4578, 0.8087], ["Hf", 0.5308, 0.4504, 0.5785], ["O", 0.5515, 0.4475, 0.6511], ["O", 0.3146, 0.8656, 0.7799], ["O", 0.1696, 0.7487, 0.8693], ["O", 0.5603, 0.034, 0.8702], ["O", 0.3961, 0.5878, 0.6911], ["O", 0.795, 0.7644, 0.5133], ["O", 0.1432, 0.2206, 0.6288], ["Hf", 0.7655, 0.0994, 0.8829], ["La", 0.7652, 0.3996, 0.6672], ["O", 0.8562, 0.3749, 0.8681], ["O", 0.362, 0.3007, 0.6875], ["O", 0.1619, 0.6764, 0.7826], ["Hf", 0.2056, 0.3167, 0.5717], ["O", 0.0495, 0.9624, 0.7924], ["O", 0.7492, 0.2583, 0.5151], ["Hf", 0.0573, 0.6048, 0.8441], ["O", 0.6526, 0.2494, 0.8765], ["O", 0.7169, 0.5028, 0.57], ["Hf", 0.5533, 0.6669, 0.6621], ["O", 0.7817, 0.0894, 0.6628], ["O", 0.4494, 0.6137, 0.601], ["O", 0.1505, 0.4631, 0.6705], ["Hf", 0.1098, 0.6384, 0.5468], ["O", 0.3885, 0.3254, 0.5963], ["O", 0.3877, 0.8538, 0.8652], ["O", 0.8883, 0.875, 0.9778], ["O", 0.9198, 0.7341, 0.6482], ["O", 0.9002, 0.5281, 0.7077], ["O", 0.9715, 0.519, 0.7916], ["Hf", 0.2937, 0.4653, 0.896], ["Hf", 0.9569, 0.1433, 0.6384], ["Hf", 0.2678, 0.7561, 0.9295], ["Hf", 0.1355, 0.8514, 0.7499], ["O", 0.4532, 0.613, 0.7864], ["Hf", 0.8769, 0.377, 0.5476], ["O", 0.079, 0.7517, 0.9541], ["O", 0.1253, 0.1234, 0.9838], ["O", 0.9884, 0.7705, 0.5682], ["Hf", 0.3243, 0.6971, 0.8222], ["O", 0.4058, 0.3557, 0.7766], ["O", 0.2442, 0.7396, 0.5125], ["Hf", 0.0716, 0.8272, 0.639], ["O", 0.078, 0.5818, 0.4859], ["O", 0.8222, 0.1022, 0.8174], ["Hf", 0.6682, 0.4408, 0.8814], ["O", 0.115, 0.9371, 0.6902], ["O", 0.8202, 0.2616, 0.7485], ["O", 0.9441, 0.1208, 0.8965], ["Hf", 0.6405, 0.9545, 0.6372], ["Hf", 0.4748, 0.2013, 0.8829], ["Hf", 0.8615, 0.3777, 0.7994], ["O", 0.9941, 0.3072, 0.9552], ["O", 0.5833, 0.8239, 0.8161], ["Hf", 0.6298, 0.638, 0.7974], ["O", 0.162, 0.407, 0.7509], ["O", 0.1656, 0.6946, 0.685], ["O", 0.0047, 0.1905, 0.7009], ["O", 0.5533, 0.0711, 0.6838], ["O", 0.0408, 0.304, 0.5453], ["Hf", 0.6934, 0.1243, 0.7254], ["O", 0.7288, 0.6117, 0.647], ["O", 0.3882, 0.8717, 0.4711], ["O", 0.6291, 0.574, 0.7258], ["O", 0.6374, 0.6213, 0.867], ["O", 0.7276, 0.4634, 0.9441], ["O", 0.3604, 0.3789, 0.9806], ["O", 0.2505, 0.5072, 0.8321], ["O", 0.5128, 0.0724, 0.6017], ["La", 0.5888, 0.8162, 0.8992], ["O", 0.7234, 0.0224, 0.9467], ["Hf", 0.2481, 0.3013, 0.8022], ["O", 0.249, 0.5695, 0.9568], ["Hf", 0.8188, 0.7019, 0.707], ["O", 0.4881, 0.4656, 0.5127], ["O", 0.3719, 0.6349, 0.8881], ["Hf", 0.9776, 0.1213, 0.7687], ["O", 0.984, 0.7454, 0.7348], ["O", 0.8889, 0.4262, 0.4826], ["O", 0.4713, 0.3936, 0.8851], ["O", 0.4744, 0.1912, 0.9493], ["O", 0.7682, 0.7467, 0.7726], ["Hf", 0.8182, 0.6585, 0.5887], ["Hf", 0.2649, 0.5872, 0.6419], ["O", 0.3722, 0.1407, 0.8279], ["La", 0.9968, 0.8871, 0.8907], ["O", 0.9554, 0.5395, 0.5708], ["Hf", 0.8711, 0.9139, 0.5523], ["O", 0.9477, 0.9798, 0.4992], ["O", 0.603, 0.2906, 0.7073], ["O", 0.6234, 0.633, 0.4762], ["O", 0.5122, 0.9879, 0.5204], ["O", 0.6001, 0.0289, 0.7746], ["O", 0.7813, 0.9137, 0.866], ["O", 0.2082, 0.5038, 0.5795], ["O", 0.1275, 0.1167, 0.4721], ["O", 0.6716, 0.8154, 0.6864], ["Hf", 0.0746, 0.5652, 0.7289], ["O", 0.2442, 0.9373, 0.9494], ["Hf", 0.1775, 0.2831, 0.6972], ["Hf", 0.4441, 0.9712, 0.8147], ["O", 0.4378, 0.7825, 0.9617], ["O", 0.6175, 0.6398, 0.9832], ["O", 0.8344, 0.0021, 0.743], ["O", 0.2224, 0.2896, 0.8751]]}, "definitions": "The barrier for holes is the channel's valence edge less the insulator's, and that for electrons is the insulator's conduction edge less the channel's. By our own rule, the glass's valence edge passes over one filled level for every 20 anions, which in oxides usually puts it 0.2 to 0.7 eV under the highest, and with nitrogen can put it further. Its conduction edge passes over up to as many empty levels that are spread over fewer than ten atoms.", "run_times": ["r²SCAN and HSE06 on the channel's crystal in our DFT code (8 atoms): 26 s on 16 vCPUs (Intel Xeon).", "melt, quench and vibrations of the glass with PET-MAD, 6 runs (106 atoms): 1,339 to 1,938 s each on 4 vCPUs (AMD EPYC).", "r²SCAN relaxation of the glass in our DFT code, 6 runs (106 atoms): 173 to 441 s each on 16 vCPUs (AMD EPYC, Intel Xeon).", "levels of the glass in our DFT code, once with HSE06 and twice with dielectric-dependent PBE0, 6 runs (106 atoms): 516 to 2,639 s each on 16 vCPUs (AMD EPYC, Intel Xeon).", "melt and quench of the insulator on the channel with PET-MAD, 10 runs (213 atoms): 608 to 1,658 s each on 16 vCPUs (AMD EPYC, Intel Xeon).", "r²SCAN relaxation of the stack in our DFT code, 10 runs (213 atoms): 136 to 218 s each on 16 vCPUs (AMD EPYC)."]}